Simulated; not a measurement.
{"series": "A molecule breaks one of a surface atom's bonds (the proton's relay: H₂O; the surface: Ge(100)-(2×1), with one SH and one H on each dimer, and every SH on the same side of the row; the site: 2; the bond: to *Ge (a back bond); the atom's end groups: (SH); the atom's bonds to the solid: 3)", "what_changes": "the etchant", "about": "These values are gathered from the members' own records, and the series may have further members that aren't given here. A pair of members is compared in the methods that have both. The methods disagree on it if two put it in opposite orders, each by more than any stated margin, and it's otherwise too close to tell if one is within that margin. Signs are counted likewise. A percentage is null where the mean size is within the margin. Agreement between methods doesn't show that they're right.", "quantities": [{"quantity": "the barrier from the lowest earlier minimum on the surface to the saddle, in eV", "methods_and_checks": ["Plane-wave PAW DFT on slabs in the DFT code, with no zero-point terms. A learned potential proposed the structures, r²SCAN+rVV10 converged them, and any other method is a single point on those. Where 17 saddles from the same search were set against experiments, mostly for small molecules on silicon and metals, r²SCAN+rVV10's energy from the gas was off by 0.38 eV on average (70% of their mean size), and too low in 16. Against seven measured activation energies of eliminations from silanes, halodisilanes and germanes in the gas, r²SCAN+rVV10 with zero-point terms was off by 0.18 eV on average (8%), and missed our mark on the changes between like reactions (0.28 eV off, or about 100% of their mean size). On those molecules ωB97M-V (7%) and CCSD(T) (5%) met our marks. The highest step of one atom's removal didn't predict the measured activation energies of eight whole etches of Si and SiO₂, and missed our mark. Three of those, all by halogens or their atoms, had a stage for which no path to a stable product was found, and the other five were off by 0.8 eV on average (about 80%). RPBE has no dispersion term, so can put a state that dispersion binds, as it does a large adsorbed molecule, far too high. The methods' agreement is therefore also counted without it."], "members": [{"member": "HF", "r²SCAN+rVV10": 1.89, "HSE06-D3(BJ)": 2.22, "rev-vdW-DF2": 1.78, "RPBE": 2.17, "ωB97M-V": 2.33}, {"member": "H₂O", "r²SCAN+rVV10": 2.09, "HSE06-D3(BJ)": 2.27, "rev-vdW-DF2": 1.94, "RPBE": 2.23, "ωB97M-V": 2.41}], "agreement": {"margin": 0.03, "all methods but RPBE": {"on_each_member's_sign": {"agree": 2, "disagree": 0}, "on_each_pair's_order": {"agree": 1, "disagree": 0}}, "all methods": {"on_each_member's_sign": {"agree": 2, "disagree": 0}, "on_each_pair's_order": {"agree": 1, "disagree": 0}}, "HSE06-D3(BJ) against r²SCAN+rVV10": {"on_each_member's_sign": {"agree": 2, "disagree": 0}, "on_each_pair's_order": {"agree": 1, "disagree": 0}, "mean_difference": 0.255, "mean_absolute_difference_as_percent_of_the_mean_size": 12.8, "mean_absolute_difference_in_changes_between_members_as_percent_of_their_mean_size": 75.0}, "rev-vdW-DF2 against r²SCAN+rVV10": {"on_each_member's_sign": {"agree": 2, "disagree": 0}, "on_each_pair's_order": {"agree": 1, "disagree": 0}, "mean_difference": -0.13, "mean_absolute_difference_as_percent_of_the_mean_size": 6.5, "mean_absolute_difference_in_changes_between_members_as_percent_of_their_mean_size": 20.0}, "ωB97M-V against r²SCAN+rVV10": {"on_each_member's_sign": {"agree": 2, "disagree": 0}, "on_each_pair's_order": {"agree": 1, "disagree": 0}, "mean_difference": 0.38, "mean_absolute_difference_as_percent_of_the_mean_size": 19.1, "mean_absolute_difference_in_changes_between_members_as_percent_of_their_mean_size": 60.0}, "RPBE against r²SCAN+rVV10": {"on_each_member's_sign": {"agree": 2, "disagree": 0}, "on_each_pair's_order": {"agree": 1, "disagree": 0}, "mean_difference": 0.21, "mean_absolute_difference_as_percent_of_the_mean_size": 10.6, "mean_absolute_difference_in_changes_between_members_as_percent_of_their_mean_size": 70.0}}}, {"quantity": "the largest rise on the whole way from the reactants to the products, any desorption included, in eV", "methods_and_checks": ["Plane-wave PAW DFT on slabs in the DFT code, with no zero-point terms. A learned potential proposed the structures, r²SCAN+rVV10 converged them, and any other method is a single point on those. Where 17 saddles from the same search were set against experiments, mostly for small molecules on silicon and metals, r²SCAN+rVV10's energy from the gas was off by 0.38 eV on average (70% of their mean size), and too low in 16. Against seven measured activation energies of eliminations from silanes, halodisilanes and germanes in the gas, r²SCAN+rVV10 with zero-point terms was off by 0.18 eV on average (8%), and missed our mark on the changes between like reactions (0.28 eV off, or about 100% of their mean size). On those molecules ωB97M-V (7%) and CCSD(T) (5%) met our marks. The highest step of one atom's removal didn't predict the measured activation energies of eight whole etches of Si and SiO₂, and missed our mark. Three of those, all by halogens or their atoms, had a stage for which no path to a stable product was found, and the other five were off by 0.8 eV on average (about 80%). RPBE has no dispersion term, so can put a state that dispersion binds, as it does a large adsorbed molecule, far too high. The methods' agreement is therefore also counted without it."], "members": [{"member": "HF", "r²SCAN+rVV10": 1.89, "HSE06-D3(BJ)": 2.22, "rev-vdW-DF2": 1.78, "RPBE": 2.17, "ωB97M-V": 2.33}, {"member": "H₂O", "r²SCAN+rVV10": 2.09, "HSE06-D3(BJ)": 2.27, "rev-vdW-DF2": 1.94, "RPBE": 2.23, "ωB97M-V": 2.41}], "agreement": {"margin": 0.03, "all methods but RPBE": {"on_each_member's_sign": {"agree": 2, "disagree": 0}, "on_each_pair's_order": {"agree": 1, "disagree": 0}}, "all methods": {"on_each_member's_sign": {"agree": 2, "disagree": 0}, "on_each_pair's_order": {"agree": 1, "disagree": 0}}, "HSE06-D3(BJ) against r²SCAN+rVV10": {"on_each_member's_sign": {"agree": 2, "disagree": 0}, "on_each_pair's_order": {"agree": 1, "disagree": 0}, "mean_difference": 0.255, "mean_absolute_difference_as_percent_of_the_mean_size": 12.8, "mean_absolute_difference_in_changes_between_members_as_percent_of_their_mean_size": 75.0}, "rev-vdW-DF2 against r²SCAN+rVV10": {"on_each_member's_sign": {"agree": 2, "disagree": 0}, "on_each_pair's_order": {"agree": 1, "disagree": 0}, "mean_difference": -0.13, "mean_absolute_difference_as_percent_of_the_mean_size": 6.5, "mean_absolute_difference_in_changes_between_members_as_percent_of_their_mean_size": 20.0}, "ωB97M-V against r²SCAN+rVV10": {"on_each_member's_sign": {"agree": 2, "disagree": 0}, "on_each_pair's_order": {"agree": 1, "disagree": 0}, "mean_difference": 0.38, "mean_absolute_difference_as_percent_of_the_mean_size": 19.1, "mean_absolute_difference_in_changes_between_members_as_percent_of_their_mean_size": 60.0}, "RPBE against r²SCAN+rVV10": {"on_each_member's_sign": {"agree": 2, "disagree": 0}, "on_each_pair's_order": {"agree": 1, "disagree": 0}, "mean_difference": 0.21, "mean_absolute_difference_as_percent_of_the_mean_size": 10.6, "mean_absolute_difference_in_changes_between_members_as_percent_of_their_mean_size": 70.0}}}, {"quantity": "the saddle's energy from the gas, in eV", "methods_and_checks": ["Plane-wave PAW DFT on slabs in the DFT code, with no zero-point terms. A learned potential proposed the structures, r²SCAN+rVV10 converged them, and any other method is a single point on those. Where 17 saddles from the same search were set against experiments, mostly for small molecules on silicon and metals, r²SCAN+rVV10's energy from the gas was off by 0.38 eV on average (70% of their mean size), and too low in 16. Against seven measured activation energies of eliminations from silanes, halodisilanes and germanes in the gas, r²SCAN+rVV10 with zero-point terms was off by 0.18 eV on average (8%), and missed our mark on the changes between like reactions (0.28 eV off, or about 100% of their mean size). On those molecules ωB97M-V (7%) and CCSD(T) (5%) met our marks. The highest step of one atom's removal didn't predict the measured activation energies of eight whole etches of Si and SiO₂, and missed our mark. Three of those, all by halogens or their atoms, had a stage for which no path to a stable product was found, and the other five were off by 0.8 eV on average (about 80%). RPBE has no dispersion term, so can put a state that dispersion binds, as it does a large adsorbed molecule, far too high. The methods' agreement is therefore also counted without it."], "members": [{"member": "HF", "r²SCAN+rVV10": 0.79, "HSE06-D3(BJ)": 1.2, "rev-vdW-DF2": 0.79, "RPBE": 1.75, "ωB97M-V": 1.32}, {"member": "H₂O", "r²SCAN+rVV10": 1.07, "HSE06-D3(BJ)": 1.35, "rev-vdW-DF2": 1.05, "RPBE": 2.09, "ωB97M-V": 1.44}], "agreement": {"margin": 0.03, "all methods but RPBE": {"on_each_member's_sign": {"agree": 2, "disagree": 0}, "on_each_pair's_order": {"agree": 1, "disagree": 0}}, "all methods": {"on_each_member's_sign": {"agree": 2, "disagree": 0}, "on_each_pair's_order": {"agree": 1, "disagree": 0}}, "HSE06-D3(BJ) against r²SCAN+rVV10": {"on_each_member's_sign": {"agree": 2, "disagree": 0}, "on_each_pair's_order": {"agree": 1, "disagree": 0}, "mean_difference": 0.345, "mean_absolute_difference_as_percent_of_the_mean_size": 37.1, "mean_absolute_difference_in_changes_between_members_as_percent_of_their_mean_size": 46.4}, "rev-vdW-DF2 against r²SCAN+rVV10": {"on_each_member's_sign": {"agree": 2, "disagree": 0}, "on_each_pair's_order": {"agree": 1, "disagree": 0}, "mean_difference": -0.01, "mean_absolute_difference_as_percent_of_the_mean_size": 1.1, "mean_absolute_difference_in_changes_between_members_as_percent_of_their_mean_size": 7.1}, "ωB97M-V against r²SCAN+rVV10": {"on_each_member's_sign": {"agree": 2, "disagree": 0}, "on_each_pair's_order": {"agree": 1, "disagree": 0}, "mean_difference": 0.45, "mean_absolute_difference_as_percent_of_the_mean_size": 48.4, "mean_absolute_difference_in_changes_between_members_as_percent_of_their_mean_size": 57.1}, "RPBE against r²SCAN+rVV10": {"on_each_member's_sign": {"agree": 2, "disagree": 0}, "on_each_pair's_order": {"agree": 1, "disagree": 0}, "mean_difference": 0.99, "mean_absolute_difference_as_percent_of_the_mean_size": 106.5, "mean_absolute_difference_in_changes_between_members_as_percent_of_their_mean_size": 21.4}}}, {"quantity": "the adsorption energy, in eV", "methods_and_checks": ["Plane-wave PAW DFT on slabs in the DFT code, with no zero-point terms. A learned potential proposed the structures, r²SCAN+rVV10 converged them, and any other method is a single point on those. Where 17 saddles from the same search were set against experiments, mostly for small molecules on silicon and metals, r²SCAN+rVV10's energy from the gas was off by 0.38 eV on average (70% of their mean size), and too low in 16. Against seven measured activation energies of eliminations from silanes, halodisilanes and germanes in the gas, r²SCAN+rVV10 with zero-point terms was off by 0.18 eV on average (8%), and missed our mark on the changes between like reactions (0.28 eV off, or about 100% of their mean size). On those molecules ωB97M-V (7%) and CCSD(T) (5%) met our marks. The highest step of one atom's removal didn't predict the measured activation energies of eight whole etches of Si and SiO₂, and missed our mark. Three of those, all by halogens or their atoms, had a stage for which no path to a stable product was found, and the other five were off by 0.8 eV on average (about 80%). RPBE has no dispersion term, so can put a state that dispersion binds, as it does a large adsorbed molecule, far too high. The methods' agreement is therefore also counted without it."], "members": [{"member": "HF", "r²SCAN+rVV10": -1.11, "HSE06-D3(BJ)": -1.02, "rev-vdW-DF2": -0.99, "RPBE": -0.42, "ωB97M-V": -1.02}, {"member": "H₂O", "r²SCAN+rVV10": -1.02, "HSE06-D3(BJ)": -0.92, "rev-vdW-DF2": -0.89, "RPBE": -0.14, "ωB97M-V": -0.97}], "agreement": {"margin": 0.03, "all methods but RPBE": {"on_each_member's_sign": {"agree": 2, "disagree": 0}, "on_each_pair's_order": {"agree": 1, "disagree": 0}}, "all methods": {"on_each_member's_sign": {"agree": 2, "disagree": 0}, "on_each_pair's_order": {"agree": 1, "disagree": 0}}, "HSE06-D3(BJ) against r²SCAN+rVV10": {"on_each_member's_sign": {"agree": 2, "disagree": 0}, "on_each_pair's_order": {"agree": 1, "disagree": 0}, "mean_difference": 0.095, "mean_absolute_difference_as_percent_of_the_mean_size": 8.9, "mean_absolute_difference_in_changes_between_members_as_percent_of_their_mean_size": 11.1}, "rev-vdW-DF2 against r²SCAN+rVV10": {"on_each_member's_sign": {"agree": 2, "disagree": 0}, "on_each_pair's_order": {"agree": 1, "disagree": 0}, "mean_difference": 0.125, "mean_absolute_difference_as_percent_of_the_mean_size": 11.7, "mean_absolute_difference_in_changes_between_members_as_percent_of_their_mean_size": 11.1}, "ωB97M-V against r²SCAN+rVV10": {"on_each_member's_sign": {"agree": 2, "disagree": 0}, "on_each_pair's_order": {"agree": 1, "disagree": 0}, "mean_difference": 0.07, "mean_absolute_difference_as_percent_of_the_mean_size": 6.6, "mean_absolute_difference_in_changes_between_members_as_percent_of_their_mean_size": 44.4}, "RPBE against r²SCAN+rVV10": {"on_each_member's_sign": {"agree": 2, "disagree": 0}, "on_each_pair's_order": {"agree": 1, "disagree": 0}, "mean_difference": 0.785, "mean_absolute_difference_as_percent_of_the_mean_size": 73.7, "mean_absolute_difference_in_changes_between_members_as_percent_of_their_mean_size": 211.1}}}, {"quantity": "the reaction energy, in eV", "methods_and_checks": ["Plane-wave PAW DFT on slabs in the DFT code, with no zero-point terms. A learned potential proposed the structures, r²SCAN+rVV10 converged them, and any other method is a single point on those. Where 17 saddles from the same search were set against experiments, mostly for small molecules on silicon and metals, r²SCAN+rVV10's energy from the gas was off by 0.38 eV on average (70% of their mean size), and too low in 16. Against seven measured activation energies of eliminations from silanes, halodisilanes and germanes in the gas, r²SCAN+rVV10 with zero-point terms was off by 0.18 eV on average (8%), and missed our mark on the changes between like reactions (0.28 eV off, or about 100% of their mean size). On those molecules ωB97M-V (7%) and CCSD(T) (5%) met our marks. The highest step of one atom's removal didn't predict the measured activation energies of eight whole etches of Si and SiO₂, and missed our mark. Three of those, all by halogens or their atoms, had a stage for which no path to a stable product was found, and the other five were off by 0.8 eV on average (about 80%). RPBE has no dispersion term, so can put a state that dispersion binds, as it does a large adsorbed molecule, far too high. The methods' agreement is therefore also counted without it."], "members": [{"member": "HF", "note": "It's to the lowest product found, which is at another bond or site than the path. The path's own is +0.37 eV in r²SCAN+rVV10.", "r²SCAN+rVV10": 0.13, "HSE06-D3(BJ)": 0.38, "rev-vdW-DF2": 0.23, "RPBE": 0.66, "ωB97M-V": 0.2}, {"member": "H₂O", "note": "It's to the lowest product found. The path's own is +0.68 eV in r²SCAN+rVV10.", "r²SCAN+rVV10": 0.49, "HSE06-D3(BJ)": 0.67, "rev-vdW-DF2": 0.56, "RPBE": 1.08, "ωB97M-V": 0.52}], "agreement": {"margin": 0.03, "all methods but RPBE": {"on_each_member's_sign": {"agree": 2, "disagree": 0}, "on_each_pair's_order": {"agree": 1, "disagree": 0}}, "all methods": {"on_each_member's_sign": {"agree": 2, "disagree": 0}, "on_each_pair's_order": {"agree": 1, "disagree": 0}}, "HSE06-D3(BJ) against r²SCAN+rVV10": {"on_each_member's_sign": {"agree": 2, "disagree": 0}, "on_each_pair's_order": {"agree": 1, "disagree": 0}, "mean_difference": 0.215, "mean_absolute_difference_as_percent_of_the_mean_size": 69.4, "mean_absolute_difference_in_changes_between_members_as_percent_of_their_mean_size": 19.4}, "rev-vdW-DF2 against r²SCAN+rVV10": {"on_each_member's_sign": {"agree": 2, "disagree": 0}, "on_each_pair's_order": {"agree": 1, "disagree": 0}, "mean_difference": 0.085, "mean_absolute_difference_as_percent_of_the_mean_size": 27.4, "mean_absolute_difference_in_changes_between_members_as_percent_of_their_mean_size": 8.3}, "ωB97M-V against r²SCAN+rVV10": {"on_each_member's_sign": {"agree": 2, "disagree": 0}, "on_each_pair's_order": {"agree": 1, "disagree": 0}, "mean_difference": 0.05, "mean_absolute_difference_as_percent_of_the_mean_size": 16.1, "mean_absolute_difference_in_changes_between_members_as_percent_of_their_mean_size": 11.1}, "RPBE against r²SCAN+rVV10": {"on_each_member's_sign": {"agree": 2, "disagree": 0}, "on_each_pair's_order": {"agree": 1, "disagree": 0}, "mean_difference": 0.56, "mean_absolute_difference_as_percent_of_the_mean_size": 180.6, "mean_absolute_difference_in_changes_between_members_as_percent_of_their_mean_size": 16.7}}}]}